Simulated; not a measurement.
{"formula": "V2O5", "space_group": "P2_1/m", "property": "large polarons", "method": {"name": "r²SCAN+rVV10, by Fröhlich's model and Feynman's solution of it, from the band masses, the Born charges and the vibrations at Γ, with the response to a field in r²SCAN", "program": "dft", "known_error": "In our tests on six simple semiconductors and halides, the electrons' coupling lay within 20% of the value that follows from measurements in five (listed by Devreese, arXiv:cond-mat/0004497) and was half of it in CuCl (whose measured phonon we took from memory), and holes, edges of d or f bands and compounds of Pb, Bi or Po weren't tested."}, "notes": ["Masses are in electron masses, at the polar phonons' energy from each band edge, and α is the Fröhlich coupling. The model leaves out short-range forces, which can trap a carrier whatever its α.", "Here k is in the reciprocal vectors of the cell that is given.", "The remaining notes are on the crystal's structure and ground state.", "The measured crystal that matches it was made under high pressure, and may be only metastable at normal pressure.", "The gap in r²SCAN+rVV10 is typically 20 to 30% too narrow, by our tests."], "values": {"electron_frohlich_coupling": 2.16, "electron_polaron_binding_meV": 172, "electron_polaron_mass_m_e": 2.3, "hole_frohlich_coupling": 2.99, "hole_polaron_binding_meV": 250, "hole_polaron_mass_m_e": 7.5, "mean_longitudinal_polar_phonon_meV": 80}, "structure": {"cell": {"a": 6.261, "b": 3.537, "c": 7.043, "beta": 90.46}, "sites": [["V", "2e", 0.1954, 0.25, 0.4002], ["V", "2e", 0.742, 0.25, 0.2181], ["O", "2e", 0.0369, 0.25, 0.1983], ["O", "2e", 0.261, 0.25, 0.6958], ["O", "2e", 0.4397, 0.25, 0.3242], ["O", "2e", 0.6765, 0.25, 0.0038], ["O", "2e", 0.8542, 0.25, 0.5325]], "relaxed_in": "r²SCAN+rVV10", "starting_structure": "a measured one from the Crystallography Open Database"}, "ground_state": {"method": "r²SCAN+rVV10", "program": "dft", "energy_above_hull_meV_per_atom": null, "magnetic_order": "none"}, "notes_on_the_results": {"notes": ["ε∞ is 6.11 and ε₀ is 28.9, and 1/ε∞ − 1/ε₀, as a mean over directions, is 0.123. The longitudinal polar modes that screen most lie between 41 and 128 meV. One mean stands for them only roughly.", "Electrons, at the zone-boundary point k = (0, 0, 0.5): the conductivity mass is 1.2, and α uses ⟨√m⟩² = 1.7. Summed over the polar modes, α is 2.16, and with a mean phonon of 77 meV the length √(ħ/2mω) is 5.3 Å. That is only a few atomic spacings, so the model's values are rough, and the carrier may well trap itself and hop. The polaron is bound by 172 meV, and its mass is 2.3. With the band's anisotropy, the coupling adds to the polaron's mass, to first order, as α = 3.16 would in a round band. By direction and band, the masses run from about 0.53 to 46 or more, so one mass stands for them only roughly. Many carriers would lie further from the edge than the band was followed, so the conductivity mass and the polaron's mass are rough.", "Holes, at a point near k = (0.5, 0.46, −0.5): the conductivity mass is 3.9, and α uses ⟨√m⟩² = 3.3, over 2 bands. Summed over the polar modes, α is 2.99, and with a mean phonon of 80 meV the length √(ħ/2mω) is 3.8 Å. The polaron is bound by 250 meV, and its mass is 7.5. The bands' mixing, which is left out, would make the polaron heavier. By direction and band, the masses run from about 2.1 to 6.4 or more, so one mass stands for them only roughly. So heavy a carrier, with so short a length, may really be a small polaron, which this model doesn't describe.", "Each band within 0.12 eV of an edge is calculated out to 0.4 Å⁻¹ from it, and interpolated smoothly between the calculated directions. The conductivity mass is from the carriers' mean squared speed in those bands, by Boltzmann's weights. Their kT is set to two fifths of the phonons' energy, so that a parabolic band's current would be carried at that energy.", "For the coupling and the range of masses, a band is taken as a parabola in each direction, which understates α and the polaron's mass where it flattens further out. Where it doesn't reach the phonons' energy, the parabola is fitted where it comes nearest to that, and is rough. In the coupling, a split-off band counts by its Boltzmann factor at 300 K, or is left out if it's over 0.04 eV away and flat in some direction. A polaron's mass is the conductivity mass times the factor that Feynman's whole solution gives for the ellipsoid that best fits its band."]}, "run_times": {"this_property": ["r²SCAN+rVV10 finite-difference Γ-point phonons with their ground state (14 atoms, 96 k-points): 6.6 min on 16 vCPUs (AMD EPYC).", "r²SCAN DFPT permittivity and Born charges with their ground state (14 atoms, 96 k-points, 128-point k-mesh for the field's response in a reduced basis): 3.1 min on 16 vCPUs (Intel Xeon).", "r²SCAN+rVV10 single point with band energies, 2 runs (14 atoms, 60 k-points): 5 s (bands at 105 k-points) and 6 s (bands at 196 k-points) on 16 vCPUs (AMD EPYC).", "r²SCAN+rVV10 single point with band energies, 6 runs (14 atoms, 60 k-points): from 6 s (bands at 10 k-points) to 39 s (bands at 169 k-points) on 4 vCPUs, summing to 1.7 min.", "Together these used 2.8 vCPU-hours."]}}